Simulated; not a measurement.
{"formula": "NaZnHP2O7", "space_group": "P-1", "property": "band gap under pressure", "method": {"name": "r²SCAN, from cells of slightly less and more volume with the shape and atoms relaxed, at 0 K", "program": "dft", "known_error": "In our tests of r²SCAN on nine mostly stiff crystals without moments, the gap's dE/d ln V was on average 1.0 eV from the measured one and its dE/dP 7 meV per GPa, though a soft crystal's error per GPa can be many times that."}, "notes": ["The remaining notes are on the crystal's structure and ground state.", "The gap in r²SCAN is typically 20 to 30% too narrow, by our tests."], "values": {"gap_slope_with_pressure_meV_per_GPa": 66.6, "gap_slope_with_log_volume_eV": -4.27, "least_direct_gap_slope_with_log_volume_eV": -4.57, "hydrostatic_bulk_modulus_GPa": 64.1}, "structure": {"cell": {"a": 6.523, "b": 6.484, "c": 6.687, "alpha": 83.99, "beta": 66.47, "gamma": 87.5}, "sites": [["Na", "2i", 0.1885, 0.3411, 0.261], ["Zn", "2i", 0.2177, 0.8527, 0.8768], ["H", "2i", 0.0773, 0.7145, 0.2973], ["P", "2i", 0.2384, 0.3588, 0.7804], ["P", "2i", 0.3353, 0.8785, 0.3647], ["O", "2i", 0.1171, 0.4098, 0.6291], ["O", "2i", 0.1352, 0.1698, 0.9459], ["O", "2i", 0.1626, 0.8825, 0.5948], ["O", "2i", 0.2292, 0.7944, 0.2162], ["O", "2i", 0.2648, 0.5372, 0.8968], ["O", "2i", 0.452, 0.0794, 0.2522], ["O", "2i", 0.4851, 0.2906, 0.6223]], "relaxed_in": "r²SCAN", "starting_structure": "a calculated one from the Materials Project"}, "ground_state": {"method": "r²SCAN", "program": "dft", "energy_above_hull_meV_per_atom": 0, "band_gap_eV": 5.5, "magnetic_order": "none"}, "notes_on_the_results": {"notes": ["With 2% less and more volume (steps of 0.02 in ln V), and the shape and atoms relaxed, the pressure changes by +1.36 and −1.20 GPa, which is a bulk modulus of 64.1 GPa. Each 1% of volume changes a by 0.36%, b by 0.21% and c by 0.44%, and the angles too.", "The r²SCAN gap changes by +84 meV when squeezed and by −86 meV when stretched, so dE/d ln V is −4.27 eV and dE/dP is 66.6 meV per GPa.", "The least direct gap changes by +90 meV when squeezed and by −93 meV when stretched, so its dE/d ln V is −4.57 eV and its dE/dP is 71.3 meV per GPa."]}, "run_times": {"this_property": ["r²SCAN relaxation in a fixed cell, 11 runs (24 atoms, 150 k-points): from 17 s (2 steps) to 49 s (7 steps) on 16 vCPUs (AMD EPYC), summing to 6.3 min.", "r²SCAN single point with band energies, 3 runs (24 atoms, 48 k-points, bands at 70 k-points): 9 to 11 s each on 16 vCPUs (AMD EPYC), summing to 30 s.", "Together these used 1.8 vCPU-hours."]}}